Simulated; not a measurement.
{"formula": "AgBO2", "space_group": "C2/m", "property": "band gap under pressure", "method": {"name": "r²SCAN, from cells of slightly less and more volume with the shape and atoms relaxed, at 0 K", "program": "dft", "known_error": "In our tests of r²SCAN on nine mostly stiff crystals without moments, the gap's dE/d ln V was on average 1.0 eV from the measured one and its dE/dP 7 meV per GPa, though a soft crystal's error per GPa can be many times that."}, "notes": ["The remaining notes are on the crystal's structure and ground state.", "r²SCAN puts Cu's and Ag's filled d levels too high, so such a compound's gap is typically 0.8 to 1.5 eV too narrow, and can close."], "caution": "Some of these results are doubtful; see the notes after them.", "values": {"gap_slope_with_pressure_meV_per_GPa": 19.0, "gap_slope_with_log_volume_eV": -1.02, "least_direct_gap_slope_with_log_volume_eV": -1.48, "hydrostatic_bulk_modulus_GPa": 53.6}, "structure": {"cell": {"a": 10.089, "b": 4.033, "c": 5.128, "beta": 109.94}, "sites": [["Ag", "4i", 0.1898, 0, 0.6272], ["B", "4g", 0, 0.2514, 0], ["O", "4i", 0.0215, 0, 0.2206], ["O", "4i", 0.3886, 0, 0.968]], "relaxed_in": "r²SCAN", "starting_structure": "a calculated one from the Alexandria database"}, "ground_state": {"method": "r²SCAN", "program": "dft", "energy_above_hull_meV_per_atom": 76, "band_gap_eV": 2.04, "magnetic_order": "none"}, "notes_on_the_results": {"notes": ["With 2% less and more volume (steps of 0.02 in ln V), and the shape and atoms relaxed, the pressure changes by +1.11 and −1.03 GPa, which is a bulk modulus of 53.6 GPa. Each 1% of volume changes a by 0.52%, b by 0.16% and c by 0.57%, and the angles too.", "The r²SCAN gap changes by +23 meV when squeezed and by −18 meV when stretched, so dE/d ln V is −1.02 eV and dE/dP is 19.0 meV per GPa.", "The least direct gap changes by +31 meV when squeezed and by −28 meV when stretched, so its dE/d ln V is −1.48 eV and its dE/dP is 27.6 meV per GPa.", "In this method a strain lowers the structure's energy, so it is mechanically unstable, and these results are for it with its symmetry kept.", "The remaining notes are on the crystal's structure and ground state.", "Another structure of this formula, one from the Materials Project in space group Pbcn, lies 76 meV per atom below the crystal."]}, "run_times": {"this_property": ["r²SCAN relaxation in a fixed cell, 9 runs (8 atoms, 420 k-points): from 7 s (1 step) to 14 s (4 steps) on 16 vCPUs (AMD EPYC), summing to 92 s.", "r²SCAN single point with band energies, 3 runs (8 atoms, 100 k-points, bands at 106 k-points): 8 to 11 s each on 4 vCPUs (AMD EPYC), summing to 29 s.", "Together these used 26 vCPU-minutes."]}}